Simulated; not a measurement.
{"formula": "SnO", "space_group": "P4/nmm", "property": "optical response and colour of a metal", "method": {"name": "r²SCAN+rVV10", "program": "dft", "known_error": "In our tests on 21 metals, its reflectance near 633 nm missed the measured one by 4 percentage points in the median, but by 19 to 28 in copper, TiN and AuAl₂, and in an earlier test by 38 in VN."}, "notes": ["The spectrum is that of independent particles, without local fields or spin–orbit coupling. The free electrons' damping isn't calculated, but taken as 0.1 eV. The transitions between bands are smeared by 0.1 eV, and their lifetimes, which would smooth peaks and dips, are left out.", "A reflectance is a flat surface's at normal incidence, and the colour is that of its mirror reflection in daylight. They and ε are means over polarisations. The film is free-standing and has that mean ε, and the sunlight is AM1.5G. The sphere is far smaller than the wavelength, and a value for a range is a mean over photon energy.", "Local fields would change ε most for light polarised perpendicular to its layers."], "caution": "Some of these results are doubtful; see the notes after them.", "values": {"unscreened_plasma_energy_of_free_electrons_eV": null, "polarisation_of_plasmon_and_onset": "none, as they are those of the mean ε", "lowest_plasmon_eV": null, "interband_onset_eV": 2.26, "reflectance_percent": {"450 nm": 34, "550 nm": 31, "633 nm": 27, "650 nm": 27}, "permittivity_at_633_nm": {"ε1": 10, "ε2": 0.0}, "interband_ε2": {"0.5 eV": 0.0, "0.75 eV": 0.0, "1 eV": 0.0, "1.25 eV": 0.0, "1.5 eV": 0.0, "2 eV": 0.0, "3 eV": 10, "5 eV": 9.5}, "colour_CIELAB": {"L*": 62, "a*": -2, "b*": -6, "C*": 6}, "sunlight_absorbed_by_an_opaque_piece_percent": 73, "daylight_through_a_10_nm_film_percent": 68, "width_of_hyperbolic_range_eV": 0.0, "absorption_of_a_small_sphere_in_water_um2_per_um3": {"400 to 700 nm": 2.9, "700 to 1350 nm": 0.0}, "mean_interband_ε2_from_800_to_2500_nm": 0.0}, "structure": {"origin_choice": 2, "cell": {"a": 3.794, "c": 4.768}, "sites": [["Sn", "2c", 0.25, 0.25, 0.2403], ["O", "2a", 0.75, 0.25, 0]], "relaxed_in": "r²SCAN+rVV10", "starting_structure": "a measured one from the Crystallography Open Database"}, "measured": ["The measured band gap is about 0.68 eV, an indirect gap, at an unstated temperature, by diffuse reflectance, on a powder, taken here to be of the form with space group P4/nmm (Miller et al., Journal of Materials Chemistry C, 2017).", "The measured least direct gap is 2.7 eV, at an unstated temperature, by spectroscopic ellipsometry, on an epitaxial film (Mei et al., Physical Review Materials, 2019).", "A measured gap includes the effects of vibrations and of spin–orbit coupling, which usually narrow it, and an optical one is lower again by the exciton's binding. Where the gap is indirect, a value that isn't said to be direct or indirect may be the lowest direct gap."], "ground_state": {"method": "r²SCAN+rVV10", "program": "dft", "energy_above_hull_meV_per_atom": 39, "magnetic_order": "none"}, "notes_on_the_results": {"notes": ["A gap has been measured in this crystal, though the bands that are used here have none. So it may really be no metal, and the results hold only for the calculated state.", "In this method it is a semimetal, whose few free carriers depend on how the Fermi level is smeared. Their plasma energy comes out under 0.1 eV, which is too rough to count as a value, and the plasmon gets none either.", "Up to 8 eV, the mean ε₂ of the transitions between bands has local peaks of 12 at 3.3 eV, 9.8 at 5.2 eV and 4.4 at 7.4 eV. It first reaches 1 at 2.26 eV.", "At 633 nm, depending on the polarisation, it reflects 29% across c and 23% along c, a contrast of 7 points by the unrounded values.", "The absorption of a small sphere of it in water has no strong, clear peak between 0.5 and 5 eV, but rises to 41 μm² per μm³ by 5 eV. The sphere's plasmon needs ε₁ near −3.5 and a small ε₂.", "From 7.44 eV to 8 eV, the highest that is looked at, ε₁ is negative for one polarisation and positive for another, and that is the widest of several such stretches. But to count as hyperbolic it has to be larger in size than ε₂ in both, and no such range is 0.05 eV wide. Within that stretch it comes nearest at 7.99 eV, where ε is 0.74 + 2.7i across c and −2.1 + 3.2i along c.", "The remaining notes are on the crystal's structure and ground state.", "Only estimates put some other structures of this formula higher, so one may still be lower. They rest partly on a stored DFT result in the DFT code's r²SCAN+rVV10, and partly on structures that a learned potential relaxed, and DFT didn't.", "The ground state's bands, in r²SCAN+rVV10, touch or overlap only slightly, and that functional can close a real gap."]}, "run_times": {"this_property": ["r²SCAN+rVV10 single point with independent-particle optics (4 atoms, 490 k-points, 22 empty bands): 60 s on 4 vCPUs (AMD EPYC)."]}}